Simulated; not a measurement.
{"title": "BH₃(g) → BH₂* + H*, at two neighbouring top atoms (bare Si and bare Si) on otherwise H-covered Si(111)", "sort": "dissociative adsorption", "process": "epitaxy on Si from the vapour, or its doping, pretreatment or contamination", "equation": "BH₃(g) → BH₂* + H*", "surface": "H-covered Si(111): unreconstructed. Each dangling bond bears H, except at the reacting site. The site is two neighbouring top atoms (Si and Si), which are bare. What it costs to uncover a site isn't counted. In the equation, * marks a group on the surface.", "molecules": ["borane"], "series": [{"series": "dissociative adsorption, as the face changes (reaction: BH₃(g) → BH₂* + H*; crystal: Si; cover of the other sites: H)", "what_changes": "the face", "here": "(111), at two neighbouring top atoms (bare Si and bare Si)"}, {"series": "dissociative adsorption, as the reaction changes (crystal: Si; face: (111); cover of the other sites: H; at two neighbouring top atoms (bare Si and bare Si))", "what_changes": "the reaction", "here": "BH₃(g) → BH₂* + H*"}, {"series": "dissociative adsorption, as the crystal changes (reaction: BH₃(g) → BH₂* + H*; face: (111); cover of the other sites: H; site: two neighbouring top atoms)", "what_changes": "the crystal", "here": "Si, at two neighbouring top atoms (bare Si and bare Si)"}], "method": {"slab": "The slab has 8 atomic layers, and was built at the bulk's r²SCAN+rVV10 lattice constants. Its lowest two layers are held, as is the underside's ending of H. The top's reconstruction and cover were chosen, and weren't tested against others. For this record DFT relaxed all but the 27 held atoms of the slab's 88 (Si₇₂H₁₆), in a periodic cell of 11.53 by 11.53 Å at 120° (1.15 nm²) that is 27.5 Å high.", "dft": "Plane-wave PAW DFT in our DFT code, with a cutoff of 510 eV (around which the plane waves fade out), a 2×2 mesh of k-points shifted from Γ by 0.5 and 0.5 of a step, Gaussian smearing of 0.02 eV and a dipole correction. Each gas is one molecule in a box, at the same cutoff. Structures were converged on r²SCAN+rVV10's own forces, to 0.03 eV/Å unless a doubt says otherwise, by our optimiser, in which a learned potential only chooses the next point. Each energy is then a single point with a search for lower electronic states, magnetic ones included. The values in HSE06-D3(BJ), rev-vdW-DF2 and RPBE are such single points on r²SCAN+rVV10's structures, and not those methods' own minima or saddles. RPBE has no dispersion term, so can put a state that dispersion binds, as it does a large adsorbed molecule, far too high.", "search": "Paths were searched with the potential PET-MAD (PET-MAD-S 1.6, learned from r²SCAN without spin), with D3(BJ) added. From 2 choices of reacting atoms it relaxed 96 poses with the bonds half made, tried to climb from 2 of them to saddles, and drove the bonds from 10 other starts, and found 12 paths, repeats included. One of the lowest paths was then tried in DFT. A lower path, or another reaction altogether, may exist. Any barrier between the gas and the path's start wasn't searched for in DFT.", "zero_point_terms": "They are harmonic, from the vibrations of 11 atoms at and around the reacting bonds, with all the others held. Each is for r²SCAN+rVV10's own states, and needn't suit a method whose value is between others."}, "known_errors": ["This sort of step missed our check against measurements. Against 3 measured activation energies of hydrides' and HCl's sticking on Si(001) and Ge(001), with zero-point terms added and the lowest of our mechanisms for each, r²SCAN+rVV10 was off by 0.33 eV on average (98% of their mean size), and too low in each. On the same structures the error was 0.26 eV (77%) in HSE06-D3(BJ), 0.21 eV (62%) in rev-vdW-DF2, 0.19 eV (57%) in RPBE. An apparent activation energy of sticking is only a rough measure of the saddle's energy from the gas.", "In 94 random steps of this kind, a second search with two to four times the tries found a path more than 0.1 eV lower, or one with no barrier, in 6, where barriers averaged 1.0 eV. Six slower ones hadn't ended, and neither search can find a mechanism that wasn't among its routes.", "On our structures, mostly of non-metals, VASP's single points repeated 133 of r²SCAN+rVV10's barriers to 0.008 eV on average (1% of their mean size), and 159 reaction energies to 0.012 eV (1%). A finer k-mesh moved such values by under 0.01 eV on average (under 1%), and by 0.17 eV at most.", "Energies are electronic ones, extrapolated to no smearing, with no zero-point, thermal or entropy terms and no spin–orbit coupling. They hold for this slab and coverage, and the slab's size wasn't varied for this case."], "reacting_bonds": {"site_and_mechanism": "BH₂ goes to a surface Si atom and H to the other", "bonds_to_form": ["B89–Si1", "H90–Si5"], "bonds_to_break": ["B89–H90"]}, "outcome": "No barrier was found along this path. DFT followed it downhill to the reacted state. It starts 0.11 eV below the reactants apart, with the gas's nearest atom 3.8 Å from one of the surface's. That took a rough scan of the bonds' lengths out of a shallow minimum, which rose by no more than 0.01 eV. The gas can also stay whole, as the adsorbed complex, and the barrier from that is unknown.", "values": [{"quantity": "barrier from the path's start to its end", "definition": "No saddle was found, in r²SCAN+rVV10. The other methods didn't test that.", "eV": {"r²SCAN+rVV10": 0.0}}, {"quantity": "adsorption energy", "definition": "The energy of the adsorbed complex less that of the reactants apart. It's negative where the gas binds, before it reacts. Only places near the reacting sites were searched.", "eV": {"r²SCAN+rVV10": -1.26, "HSE06-D3(BJ)": -1.29, "rev-vdW-DF2": -1.45, "RPBE": -1.09}, "agreement": "The slab's 3 methods with dispersion agree on the sign, and span 0.19 eV, or 15% of r²SCAN+rVV10's value. RPBE, without dispersion, has the same sign as r²SCAN+rVV10.", "zero_point_term_to_add_eV": {"r²SCAN+rVV10": 0.05}}, {"quantity": "reaction energy", "definition": "The energy of the path's end less that of the reactants apart. It's negative where the step releases energy. The product is the minimum in which this path ends, and may not be the lowest.", "eV": {"r²SCAN+rVV10": -2.31, "HSE06-D3(BJ)": -2.32, "rev-vdW-DF2": -2.33, "RPBE": -1.95}, "agreement": "The slab's 3 methods with dispersion agree on the sign, and span 0.02 eV, or 1% of r²SCAN+rVV10's value. RPBE, without dispersion, has the same sign as r²SCAN+rVV10.", "zero_point_term_to_add_eV": {"r²SCAN+rVV10": 0.06}}], "states": {"about": "All of these are r²SCAN+rVV10's, unless a key names another method. An atom's number is its place in the cell, and a bonded neighbour is any atom within about 1.3 times the sum of the covalent radii, which at a saddle can be a mere contact. Energies count from the surface before the step, with any arriving gas far away. Stiff vibrations are the harmonic ones above 1300 cm⁻¹, of the atoms around the reacting bonds alone. Bader's charges are left out where their basins were doubtful, and on a slab with covalent bonds between like atoms, where their signs can mislead. Löwdin's are on another scale, and are too positive by the electrons that their orbitals miss, as their mean shows. Atoms' moments are Hirshfeld's. A slab's gap and edges are those of the whole thin slab at its k-points, surface states and underside included, so they aren't the material's own. Those points omit Γ, so they can overstate even the slab's gap, and serve only to compare states. Where a molecule has no bound empty level, its LUMO is a state of its box. The dipole is the whole cell's, and is positive where its positive end is on top.", "in_order": [{"state": "the surface before the step", "is": "a minimum", "bonded_neighbours_Å": {"Si1": "Si10 2.33, Si14 2.33, Si13 2.33", "Si5": "Si18 2.33, Si14 2.33, Si17 2.33"}, "loewdin_charges_e": {"Si1": 0.03, "Si5": 0.03, "mean of all atoms": 0.04}, "moments_muB": {"cell": 0.0, "Si1": 0.58, "Si5": -0.58}, "gap_eV": {"r²SCAN+rVV10": 1.05, "HSE06-D3(BJ)": 1.42}, "band_edges_from_the_vacuum_eV": {"r²SCAN+rVV10": {"highest_filled": -5.02, "lowest_empty": -3.98}, "HSE06-D3(BJ)": {"highest_filled": -5.24, "lowest_empty": -3.82}}, "dipole_e_Å": -0.02}, {"state": "the arriving gas", "is": "a molecule of BH₃", "lengths_Å": {"B89–H90": 1.19}, "stiff_vibrations_per_cm": [2560, 2691, 2692], "bonded_neighbours_Å": {"B89": "H91 1.19, H92 1.19, H90 1.19", "H90": "B89 1.19"}, "loewdin_charges_e": {"B89": 0.02, "H90": 0.06, "mean of all atoms": 0.05}, "homo_lumo_gap_eV": {"r²SCAN+rVV10": 6.27, "HSE06-D3(BJ)": 7.17}}, {"state": "the adsorbed complex", "is": "a minimum off the path, the lowest that was found with the gas whole, which may lie at another site", "energy_eV": -1.26, "lengths_Å": {"B89–H90": 1.22, "B89–Si5": 2.01, "H90–Si5": 2.54}, "stiff_vibrations_per_cm": [2364, 2450, 2485], "bonded_neighbours_Å": {"Si5": "B89 2.01, Si17 2.35, Si14 2.35, Si18 2.36", "B89": "H92 1.21, H91 1.21, H90 1.22, Si5 2.01", "H90": "B89 1.22"}, "loewdin_charges_e": {"Si5": 0.26, "B89": -0.66, "H90": 0.03, "mean of all atoms": 0.04}, "gap_eV": {"r²SCAN+rVV10": 0.56, "HSE06-D3(BJ)": 0.95}, "dipole_e_Å": -0.61, "other_bonds_since_the_reactants": "Si5–B89 formed"}, {"state": "the path's start", "is": "no minimum, but the point from which DFT's free relaxation began, as the potential's search placed it", "energy_eV": -0.11, "lengths_Å": {"B89–Si1": 4.1, "H90–Si5": 4.91, "B89–H90": 1.19}}, {"state": "the path's end", "is": "a minimum", "energy_eV": -2.31, "lengths_Å": {"B89–Si1": 1.97, "H90–Si5": 1.49, "B89–H90": 3.45}, "stiff_vibrations_per_cm": [2150, 2567, 2654], "bonded_neighbours_Å": {"Si1": "B89 1.97, Si10 2.34, Si13 2.34, Si14 2.38", "Si5": "H90 1.49, Si18 2.35, Si17 2.35, Si14 2.35", "B89": "H92 1.19, H91 1.19, Si1 1.97", "H90": "Si5 1.49"}, "loewdin_charges_e": {"Si1": 0.17, "Si5": 0.15, "B89": -0.18, "H90": -0.05, "mean of all atoms": 0.04}, "gap_eV": {"r²SCAN+rVV10": 1.26, "HSE06-D3(BJ)": 1.68}, "dipole_e_Å": -0.03}]}, "structures": {"about": "Positions in Å of the reacting groups and the atoms that hold them, with the vacuum along +z. The slab is periodic in its plane, so two bonded atoms may be printed a cell apart. The minima and saddles are r²SCAN+rVV10's.", "the path's start": "Si1 0.00 2.21 17.62; Si5 1.93 5.55 17.61; Si10 0.00 -0.01 16.91; Si13 -1.92 3.33 16.92; Si14 1.93 3.33 16.94; Si17 0.00 6.66 16.92; Si18 3.85 6.66 16.91; B89 -0.03 2.30 21.72; H90 0.05 3.49 21.66; H91 -1.09 1.78 21.75; H92 0.97 1.65 21.78", "the path's end": "Si1 -0.03 2.20 17.69; Si5 1.93 5.55 17.67; Si10 0.01 0.00 16.90; Si13 -1.92 3.34 16.90; Si14 1.92 3.32 16.92; Si17 0.01 6.66 16.91; Si18 3.85 6.66 16.90; B89 0.47 2.48 19.58; H90 1.94 5.57 19.16; H91 0.16 3.49 20.14; H92 1.19 1.71 20.13"}, "run_times": ["relaxations with the learned potential PET-MAD and D3(BJ) (88 atoms): 55 s on 8 vCPUs (AMD EPYC).", "r²SCAN+rVV10 relaxation in our DFT code, with the learned potential PET-MAD choosing the steps, 7 runs (88 to 92 atoms): 64 to 242 s each on 16 vCPUs (AMD EPYC, Intel Xeon).", "r²SCAN+rVV10 single point in our DFT code, with a search for lower electronic states, 9 runs (88 to 92 atoms): 128 to 265 s each on 16 vCPUs (AMD EPYC).", "search for the step's paths with the learned potential PET-MAD and D3(BJ) (92 atoms): 918 s on 16 vCPUs (AMD EPYC).", "r²SCAN+rVV10 relaxation of a molecule in our DFT code, with the learned potential PET-MAD choosing the steps (4 atoms): 18 s on 8 vCPUs (AMD EPYC).", "r²SCAN+rVV10 single point of a molecule in our DFT code, with a search for lower electronic states (4 atoms): 20 s on 8 vCPUs (AMD EPYC).", "r²SCAN+rVV10 search for saddles and their ends in our DFT code, with the learned potential PET-MAD choosing the steps (92 atoms): 1,998 s on 16 vCPUs (AMD EPYC).", "rev-vdW-DF2 single point of a molecule in our DFT code, with a search for lower electronic states (4 atoms): 9 s on 8 vCPUs (AMD EPYC).", "RPBE single point of a molecule in our DFT code, with a search for lower electronic states (4 atoms): 6 s on 8 vCPUs (AMD EPYC).", "HSE06-D3(BJ) single point of a molecule in our DFT code, with a search for lower electronic states (4 atoms): 12 s on 8 vCPUs (AMD EPYC).", "rev-vdW-DF2 single point in our DFT code, with a search for lower electronic states (88 atoms): 116 s on 16 vCPUs (AMD EPYC).", "RPBE single point in our DFT code, with a search for lower electronic states (88 atoms): 74 s on 16 vCPUs (AMD EPYC).", "HSE06-D3(BJ) single point in our DFT code, with a search for lower electronic states (88 atoms): 14 s on one H200.", "rev-vdW-DF2 single points on 2 structures in our DFT code, with a search for lower electronic states (92 atoms): 137 s on 16 vCPUs (AMD EPYC).", "RPBE single points on 2 structures in our DFT code, with a search for lower electronic states (92 atoms): 89 s on 16 vCPUs (AMD EPYC).", "HSE06-D3(BJ) single points on 2 structures in our DFT code, with a search for lower electronic states (92 atoms): 27 s on one H200.", "r²SCAN+rVV10 force constants by finite differences in our DFT code, 3 runs (88 to 92 atoms): 571 to 1,102 s each on 16 vCPUs (AMD EPYC).", "r²SCAN+rVV10 force constants by finite differences in our DFT code (4 atoms): 39 s on 8 vCPUs (AMD EPYC)."]}